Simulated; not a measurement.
{"formula": "Cu2CrSe4", "space_group": "P-42m", "property": "spin–orbit splittings at the band edges", "method": {"name": "r²SCAN with spin–orbit coupling", "program": "dft", "known_error": "In our tests on 11 semiconductors with no atom heavier than tellurium, r²SCAN's split-off energies were typically 5% under the measured ones (in Carrier and Wei, arXiv:cond-mat/0403409), while its gaps are usually too narrow, and its spin splittings have had only one test against measurement (Sakano et al., arXiv:1205.3005)."}, "notes": ["The bands, and so the gap, were made self-consistent with spin–orbit coupling, with no atom moved.", "The remaining notes are on the crystal's structure and ground state.", "r²SCAN+rVV10 puts Cu's and Ag's filled d levels too high, so such a compound's gap is typically 0.6 to 1.1 eV too narrow, and can close."], "values": {"r²SCAN_gap_without_the_coupling_eV": 0.19, "r²SCAN_gap_with_the_coupling_eV": 0.19, "valence_top_at": "M", "conduction_bottom_at": "Γ", "valence_spin_splitting_meV": 0, "valence_spin_splitting_coefficient_α_eV_Å": "under 0.05", "conduction_spin_splitting_meV": 0, "conduction_spin_splitting_coefficient_α_eV_Å": "under 0.05"}, "structure": {"cell": {"a": 5.37, "c": 5.41}, "sites": [["Cu", "2e", 0.5, 0, 0], ["Cr", "1a", 0, 0, 0], ["Se", "4n", 0.2342, 0.2342, 0.258]], "relaxed_in": "r²SCAN+rVV10", "starting_structure": "a calculated one, made by putting other elements into a structure from the Materials Project or the Crystallography Open Database and relaxing it with the learned potential PET-OMat"}, "ground_state": {"method": "r²SCAN+rVV10", "program": "dft", "energy_above_hull_meV_per_atom": 152, "magnetic_order": "none"}, "notes_on_the_results": {"notes": ["Without the coupling, neither edge is a threefold level that lies clear of the other bands, so no split-off energy is given.", "Spins at the valence edge: the band's two branches lie within 1 meV of each other. Near M they have no splitting that is linear in k, or one with a coefficient under 0.05 eV Å. The fit gives about 0.009, which is too small to be resolved here.", "Spins at the conduction edge: the band's two branches lie within 1 meV of each other. Near Γ they have no splitting that is linear in k, or one with a coefficient under 0.05 eV Å.", "The remaining notes are on the crystal's structure and ground state.", "Another structure of this formula, one built by analogy with a form of Cu₂WSe₄, in space group I-42m, lies 8 meV per atom below the crystal."]}, "run_times": {"this_property": ["r²SCAN single point, 2 runs (7 atoms): 8 s (54 k-points) and 14 s (250 k-points) on 4 vCPUs (AMD EPYC).", "r²SCAN single point with band energies, 2 runs (7 atoms, 128 k-points): 13 s (bands at 13 k-points) and 28 s (bands at 99 k-points) on 4 vCPUs (AMD EPYC).", "r²SCAN+SOC single point with band energies (7 atoms, 5×5×5 k-mesh, with a search for the band edges over many further k-points): 33 s on 16 vCPUs (AMD EPYC).", "Together these used 13 vCPU-minutes."]}}